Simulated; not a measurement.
{"formula": "TlMoF6", "space_group": "C2/m", "property": "magnetic ordering temperature, exchange couplings and magnons", "method": {"name": "r²SCAN+U (U = 2.7 eV on Mo) fit to collinear orders' energies, with a classical Monte Carlo", "program": "The DFT code and UppASD 6.0.2", "known_error": "On oxides and fluorides with a U it was mostly too low, and came within a quarter of the measured ordering temperature for 7 of 9 in our first test but only 1 of 11 in a second, where it gave 0.1 to 2 times the measured one, and it was far too high for a ferromagnetic iodide."}, "notes": ["These values belong to the calculated collinear order, which may well not be the real one, and another order would have others.", "The couplings are from the energies of collinear orders, with the relaxed crystal held. 20 runs were made, in cells of up to 32 atoms. The k-meshes have 18 to 45 points.", "The model leaves out anisotropy, which can hold a collinear order against a small gain.", "The Curie–Weiss temperature is much rougher than an ordering temperature, and can have the wrong sign where couplings compete.", "A coupling's neighbours are the number of such pairs that an atom of its first site has, on average.", "With the same couplings, quantum spins S would have mean-field and Curie–Weiss temperatures (S + 1)/S times as large as these classical ones.", "With a U the couplings and magnons may still be too strong. Classical spins order too low, which can hide that in the temperature.", "The values leave out spin–orbit coupling.", "The remaining notes are on the crystal's structure and ground state.", "The gap in r²SCAN+U may be too narrow, but a U on Mo or W can also open a gap in a crystal that is really a metal.", "r²SCAN+U can choose the wrong magnetic order, or give one to a crystal that really has none.", "A U can give moments to a compound with one d electron that really has none, as it does the metal SrVO₃, and VO₂, whose ions really pair.", "With a U, an order of the d orbitals can distort a crystal far more than it really does."], "caution": "Some of these results are doubtful; see the notes after them.", "structure": {"cell": {"a": 6.875, "b": 7.851, "c": 5.019, "beta": 101.13}, "sites": [["Tl", "2a", 0, 0, 0], ["Mo", "2d", 0, 0.5, 0.5], ["F", "4i", 0.2396, 0, 0.5816], ["F", "8j", 0.0847, 0.3279, 0.7568]], "relaxed_in": "r²SCAN+U (U = 2.7 eV on Mo)", "starting_structure": "a calculated one, made by putting other elements into a structure from the Materials Project or the Crystallography Open Database and relaxing it with the learned potential PET-OMat"}, "values": {"curie_temperature_K": null, "mean_field_temperature_K": null, "curie_weiss_temperature_K": -0.64, "model_keeps_the_order": false, "magnon_bandwidth_meV": null, "mean_spins_with_what_they_induce_μB": {"Mo": 1.0}, "chief_couplings": [{"pair": "Mo–Mo", "distance_Å": 5.02, "neighbours": 2, "J_meV": -0.06}, {"pair": "Mo–Mo", "distance_Å": 5.22, "neighbours": 4, "J_meV": -0.02}, {"pair": "Mo–Mo", "distance_Å": 6.76, "neighbours": 4, "J_meV": 0.01}, {"pair": "Mo–Mo", "distance_Å": 6.87, "neighbours": 2, "J_meV": 0.0}, {"pair": "Mo–Mo", "distance_Å": 7.69, "neighbours": 2, "J_meV": -0.01}, {"pair": "Mo–Mo", "distance_Å": 7.69, "neighbours": 4, "J_meV": 0.0}, {"pair": "Mo–Mo", "distance_Å": 7.85, "neighbours": 2, "J_meV": 0.0}]}, "ground_state": {"method": "r²SCAN+U", "program": "dft", "energy_above_hull_meV_per_atom": 6, "magnetic_order": "ferromagnetic", "kind_of_order_is_decided_in_this_method": false}, "notes_on_the_results": {"notes": ["They are fitted to E = −Σ J e·e over pairs of unit vectors, so a positive J favours parallel spins. There are 7 couplings, out to 7.9 Å, which take in those of longer bonds. The fit misses the energies by 0.00 meV per spin, where those energies span 0.21 meV per spin. One of the orders lies 0.21 meV per spin below the calculated order.", "All of one atom's couplings add up to: Mo −0.17 meV.", "Cooled in UppASD, the model ends in another collinear order, 0.21 meV per spin below this order. In that state the Mo–Mo pairs at 5.02 Å that are parallel in this order have a mean cosine of −1.00, and the Mo–Mo pairs at 5.22 Å that are parallel in this order have a mean cosine of −1.00.", "In a classical Monte Carlo (UppASD) the cooled state orders at 0.72 K, against 0.97 K in mean field. Since that state isn't the collinear order that was calculated, neither of its temperatures is given as a value.", "The remaining notes are on the crystal's structure and ground state.", "The crystal's relaxation began in space group R-3m with 8 atoms in the primitive cell, and didn't keep that symmetry.", "The crystal lies 6 meV per atom above another structure of this formula, one built by analogy with a form of KCrF₆, in space group P-1.", "The magnetic order is undecided, since the lowest states are too close to rank with confidence.", "The gap depends on the order: in r²SCAN+U and on the same k-points, another state, with opposed spins and no net moment, has a gap that is 0.14 eV wider."]}, "run_times": {"this_property": ["r²SCAN+U single point, 6 runs (16 atoms, spin-polarised): from 28 s to 35 s (both of those: 45 k-points) on 4 vCPUs (Intel Xeon), summing to 3.0 min.", "r²SCAN+U single point, 14 runs (spin-polarised): from 11 s (16 atoms, 40 k-points) to 41 s (32 atoms, 24 k-points) on 16 vCPUs, summing to 5.0 min.", "UppASD, classical Heisenberg Monte Carlo temperature scan with the model's ground state (1 spin and 10 couplings per cell, supercells of some thousands of spins): 18 s on 16 vCPUs (Intel Xeon).", "Together these used 97 vCPU-minutes."]}}